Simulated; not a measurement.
{"material": "amorphous SiO₂/largely crystalline HfO₂ with an oxide layer of 50% Sr and 50% Zr, at 10.9×10¹⁴ cations/cm²", "family": "thinner and thicker dipole layers between amorphous silica and largely crystalline hafnia", "design": {"dopant": "Zr", "codopant": "Sr", "share": 50, "cations": 12}, "added_cations_1e14_per_cm2": {"Sr": 5.44, "Zr": 5.44}, "method": "Learned potentials made this structure. NEP89 quenched the two films, and PET-MAD relaxed them, and then, with every mass set to 25 u, melted the middle of the stack at 5000 K, held it at 3200 K for 4.5 ps, cooled it to 1400 K in 9 ps and then to 100 K, and relaxed it. r²SCAN at 500 eV (PAW, Γ point, dipole correction) then relaxed it for up to 12 steps, towards 0.12 eV/Å. Atoms tagged 0 stayed where the potentials put them, and those tagged 2 moved as one body. The undoped stacks' and crystalline oxides' values were calculated beforehand in the DFT code, with the same PAW files. A threshold shift is the vacuum step of a blank, which is the same stack with a layer of HfO₂, less this stack's. The blank's layer has as many cations as this one. What HSE06 adds to the blank is taken from a blank with eight. No cell was tested for whether bonds still join the silica to the hafnia.", "check_against_measurements": "At this dose the method failed its check. With La, Al and Y, mean shifts from the blank were 0.37 V off, where predicting no shift gives 0.29, though the three came out in the measured order. From the stack with no layer, which wasn't the check's zero, they were 0.20 V off. The measured values were interpolated or scaled from other doses, and the other elements and quantities are unchecked at this one. Measured with Sr alone, in other stacks: the most negative of five caps of unknown dose (Kirsch et al., Applied Physics Letters, 2008), whose shifts were 0.25 to 0.6 V in size (Sivasubramani et al., VLSI Symposium 2007). No measured shift was compared for Zr.", "limits": "There is no silicon channel, gate metal or fixed charge, and the layer was put at the interface by hand. The potentials have no explicit long-range electrostatics. PET-MAD's energies favour large dipoles more than r²SCAN's do, so it probably exaggerates differences between layers. The slab's free faces can set its gap. The melt's height is fixed by an assumed volume for each oxide, which the added thickness mostly repeats.", "note": "This is one small glass. Its step scatters from glass to glass by 0.6 to 1.2 V, depending on the layer, so only the mean of many is a prediction. A state's shares are as the DFT code divides it among the atoms, and another division would give other shares.", "zero_of_the_shifts": "The blank only adds HfO₂ to HfO₂, which should shift nothing, yet its vacuum step lies 0.41 ± 0.05 V from that of the stack with no layer, for an unknown cause. So the zero of these shifts is unsure by about that much, and those from the blank were mostly more negative than the measured ones.", "threshold_shift_of_all_cells_V": {"mean": -0.906, "standard_error": 0.074, "cells": 127, "mean_from_the_stack_with_no_layer": -0.501}, "r2SCAN": {"vacuum_step_hafnia_less_silica_eV": 0.189, "slab_gap_eV": 3.706, "highest_filled_state_shares": {"O": 0.95, "Si": 0.0, "Hf": 0.03, "Zr": 0.01, "Sr": 0.01}, "lowest_empty_state_shares": {"O": 0.66, "Si": 0.23, "Hf": 0.0, "Zr": 0.04, "Sr": 0.08}, "threshold_shift_V": -1.627, "largest_force_left_eV_per_angstrom": 0.104, "dopants": {"Sr": {"effective_coordination_number": 5.72, "oxygen_bond_angstrom": 2.536, "share_of_its_oxygens_on_Si": 0.42, "share_of_its_oxygens_on_Hf": 0.58}, "Zr": {"effective_coordination_number": 4.92, "oxygen_bond_angstrom": 2.082, "share_of_its_oxygens_on_Si": 0.33, "share_of_its_oxygens_on_Hf": 0.57}}, "Si_O_Si_bridges": 43, "oxygens_on_one_Si": 11, "O_O_bonds": 0}, "structure_from_the_learned_potentials": {"cell_angstrom": [10.5, 10.5, 31.0], "elements": "O Si Si O O Si Si O O Si O O O O O O Si Si O O O O O Si O O O O O Si O O Si Si Si O O O O O Si O Si O O Si O Si O O O O O O Si Si Si O Si O Si O O O O O Si Si Si O O O O O Hf O O O O O Hf O Hf O Hf O O O O Hf O O O O O Hf O Hf Hf O Hf O O Hf Hf O O O O Hf O O Hf O O Hf Hf O Hf Hf O Hf Hf O O O Hf O O O O Hf O Hf O O Hf Hf O O O O O O O O Zr Sr O Zr Sr O Sr Sr O O O O O O Sr Zr O O O Zr O Sr O Zr O O Zr O", "tags": "100010010110110111110011000011111010011100101100100110011100101100100111222212212121221211222221122221211212112212211212111111212112211222111111111111111111111111111111111111", "positions_angstrom": [[0.768, 3.611, 10.844], [0.858, 0.258, 6.833], [0.683, 7.931, 6.485], [0.767, 7.976, 8.115], [8.189, 0.046, 12.32], [5.648, 7.048, 6.74], [1.409, 3.101, 6.898], [2.632, 7.036, 12.924], [6.904, 7.275, 5.687], [1.703, 5.982, 13.812], [10.078, 9.082, 13.038], [8.52, 2.298, 8.361], [3.463, 2.633, 10.299], [4.315, 0.417, 11.536], [2.857, 6.079, 8.205], [2.468, 1.817, 13.979], [4.467, 1.208, 16.752], [4.768, 1.855, 10.989], [8.655, 7.902, 11.374], [0.032, 9.595, 10.456], [10.346, 3.455, 6.64], [1.143, 9.414, 5.951], [5.546, 6.442, 14.368], [8.354, 8.933, 12.669], [4.306, 6.373, 6.084], [8.108, 4.556, 7.139], [7.948, 8.412, 7.772], [8.141, 2.042, 5.887], [6.522, 8.846, 12.436], [7.497, 2.488, 9.675], [8.944, 5.236, 11.509], [0.506, 6.064, 10.044], [3.247, 8.495, 12.52], [8.178, 8.204, 6.151], [5.899, 8.239, 11.088], [1.36, 10.481, 8.356], [1.685, 6.778, 5.957], [8.84, 2.31, 13.617], [6.336, 9.125, 9.79], [2.046, 9.585, 12.275], [8.206, 0.493, 6.441], [6.148, 6.028, 7.888], [9.006, 1.45, 12.275], [6.993, 0.261, 7.536], [3.824, 0.257, 17.907], [0.48, 9.944, 12.01], [1.627, 2.932, 8.485], [8.802, 3.104, 6.964], [0.098, 1.014, 12.122], [5.395, 8.51, 7.469], [6.852, 3.969, 9.39], [8.449, 2.281, 10.966], [2.108, 8.087, 9.957], [9.749, 0.4, 6.955], [2.838, 5.842, 6.611], [2.163, 3.526, 9.948], [8.14, 6.505, 10.803], [6.488, 6.637, 11.02], [6.639, 9.308, 8.204], [1.596, 1.596, 6.265], [0.098, 5.052, 11.268], [2.412, 4.269, 6.325], [4.314, 7.996, 11.347], [6.072, 1.72, 9.984], [9.667, 7.594, 5.962], [8.064, 9.692, 5.446], [2.049, 6.478, 9.588], [0.899, 9.18, 9.206], [7.376, 5.182, 8.456], [8.362, 6.18, 9.243], [0.574, 5.477, 12.742], [2.765, 5.1, 10.348], [4.655, 6.599, 23.742], [4.325, 8.348, 25.553], [3.177, 10.099, 25.127], [7.134, 4.849, 25.507], [9.465, 5.18, 18.212], [9.578, 8.352, 25.55], [7.177, 10.102, 23.548], [5.801, 1.311, 21.762], [0.513, 1.349, 24.021], [3.911, 6.024, 18.218], [5.77, 4.848, 24.029], [9.074, 9.46, 20.661], [3.18, 3.098, 25.125], [1.882, 4.854, 25.503], [0.988, 6.727, 15.026], [7.183, 6.593, 23.546], [8.455, 1.412, 17.779], [7.398, 10.177, 21.391], [4.653, 3.099, 23.734], [4.651, 10.101, 23.743], [9.904, 6.602, 23.738], [1.88, 1.349, 25.493], [9.578, 4.854, 25.554], [10.259, 8.243, 19.478], [3.714, 7.063, 20.656], [8.433, 6.599, 25.13], [5.768, 1.351, 24.032], [9.576, 1.345, 25.549], [8.431, 3.1, 25.136], [3.854, 9.814, 20.573], [1.927, 3.103, 23.541], [9.844, 4.861, 20.24], [0.34, 5.716, 16.79], [7.183, 3.099, 23.549], [6.55, 10.324, 19.506], [9.903, 3.103, 23.745], [8.303, 3.41, 19.638], [7.149, 3.105, 18.009], [9.897, 10.099, 23.732], [7.136, 8.348, 25.499], [7.241, 6.538, 21.426], [1.927, 10.096, 23.54], [1.932, 6.598, 23.541], [7.136, 3.111, 21.343], [4.642, 5.422, 19.87], [4.322, 1.353, 25.553], [2.055, 10.184, 21.338], [3.18, 6.598, 25.128], [8.773, 6.792, 20.03], [1.863, 3.093, 21.382], [2.056, 6.463, 21.471], [10.391, 4.056, 15.404], [0.69, 4.854, 21.963], [8.031, 8.157, 14.09], [0.518, 4.853, 24.026], [1.136, 9.758, 19.592], [1.884, 8.351, 25.498], [3.026, 1.678, 20.614], [1.133, 8.347, 21.85], [8.431, 10.098, 25.129], [7.134, 1.353, 25.508], [7.309, 10.118, 17.512], [6.457, 8.362, 21.925], [4.324, 4.845, 25.548], [0.517, 8.352, 24.022], [5.766, 8.35, 24.029], [0.786, 6.467, 19.946], [0.834, 1.281, 21.904], [5.902, 4.959, 21.826], [8.319, 1.494, 21.482], [5.888, 1.508, 17.55], [0.599, 3.318, 19.891], [0.47, 1.49, 16.114], [4.122, 9.148, 13.726], [6.016, 8.283, 14.602], [3.227, 8.365, 18.54], [6.571, 5.008, 17.574], [7.854, 6.509, 17.982], [4.349, 4.993, 16.24], [0.614, 7.623, 17.637], [4.45, 5.174, 12.347], [9.932, 1.248, 19.696], [2.696, 4.758, 14.177], [4.933, 0.54, 15.331], [3.649, 2.561, 16.424], [7.707, 3.263, 16.039], [6.318, 6.567, 19.648], [8.44, 4.799, 21.695], [8.44, 4.952, 14.38], [9.034, 1.82, 15.69], [3.122, 4.616, 21.033], [5.008, 2.646, 12.421], [6.226, 8.59, 16.586], [4.761, 0.964, 19.845], [5.698, 3.132, 19.692], [9.951, 8.683, 15.646], [1.911, 4.537, 16.902], [4.067, 0.954, 13.539], [8.821, 6.505, 16.199], [8.634, 8.691, 18.059], [1.663, 3.0, 15.562], [8.205, 10.485, 15.688]]}, "structure_after_r2SCAN": {"cell_angstrom": [10.5, 10.5, 31.0], "elements": "O Si Si O O Si Si O O Si O O O O O O Si Si O O O O O Si O O O O O Si O O Si Si Si O O O O O Si O Si O O Si O Si O O O O O O Si Si Si O Si O Si O O O O O Si Si Si O O O O O Hf O O O O O Hf O Hf O Hf O O O O Hf O O O O O Hf O Hf Hf O Hf O O Hf Hf O O O O Hf O O Hf O O Hf Hf O Hf Hf O Hf Hf O O O Hf O O O O Hf O Hf O O Hf Hf O O O O O O O O Zr Sr O Zr Sr O Sr Sr O O O O O O Sr Zr O O O Zr O Sr O Zr O O Zr O", "tags": "100010010110110111110011000011111010011100101100100110011100101100100111222212212121221211222221122221211212112212211212111111212112211222111111111111111111111111111111111111", "positions_angstrom": [[0.786, 3.628, 10.836], [0.858, 0.258, 6.833], [0.683, 7.931, 6.485], [0.767, 7.976, 8.115], [8.266, 0.111, 12.313], [5.648, 7.048, 6.74], [1.409, 3.101, 6.898], [2.756, 7.049, 12.713], [6.904, 7.275, 5.687], [1.905, 5.993, 13.654], [10.145, 9.132, 12.996], [8.52, 2.298, 8.361], [3.484, 2.63, 10.277], [4.409, 0.479, 11.582], [2.857, 6.079, 8.205], [2.581, 1.741, 13.78], [4.975, 1.173, 16.53], [4.814, 1.902, 10.972], [8.704, 7.928, 11.395], [-0.015, 9.585, 10.412], [10.346, 3.455, 6.64], [1.143, 9.414, 5.951], [5.567, 6.661, 14.351], [8.417, 9.0, 12.684], [4.306, 6.373, 6.084], [8.108, 4.556, 7.139], [7.948, 8.412, 7.772], [8.141, 2.042, 5.887], [6.592, 8.932, 12.431], [7.505, 2.49, 9.67], [8.989, 5.267, 11.493], [0.528, 6.073, 10.008], [3.308, 8.567, 12.42], [8.178, 8.204, 6.151], [5.973, 8.318, 11.093], [1.36, 10.481, 8.356], [1.685, 6.778, 5.957], [9.045, 2.407, 13.537], [6.416, 9.18, 9.788], [2.074, 9.585, 12.113], [8.206, 0.493, 6.441], [6.148, 6.028, 7.888], [9.101, 1.502, 12.226], [6.993, 0.261, 7.536], [4.274, 0.441, 17.786], [0.523, 9.971, 11.936], [1.627, 2.932, 8.485], [8.802, 3.104, 6.964], [0.172, 1.045, 11.999], [5.395, 8.51, 7.469], [6.852, 3.969, 9.39], [8.472, 2.318, 10.942], [2.127, 8.099, 9.927], [9.749, 0.4, 6.955], [2.838, 5.842, 6.611], [2.185, 3.532, 9.952], [8.187, 6.548, 10.8], [6.539, 6.705, 11.018], [6.639, 9.308, 8.204], [1.596, 1.596, 6.265], [0.137, 5.077, 11.247], [2.412, 4.269, 6.325], [4.388, 8.126, 11.244], [6.085, 1.716, 9.931], [9.667, 7.594, 5.962], [8.064, 9.692, 5.446], [2.075, 6.485, 9.595], [0.899, 9.18, 9.206], [7.376, 5.182, 8.456], [8.366, 6.184, 9.238], [0.641, 5.534, 12.7], [2.791, 5.105, 10.341], [5.217, 6.701, 23.575], [4.887, 8.451, 25.386], [3.738, 10.201, 24.96], [7.696, 4.951, 25.34], [9.937, 5.239, 18.071], [10.14, 8.454, 25.383], [7.738, 10.204, 23.38], [6.325, 1.421, 21.605], [1.074, 1.451, 23.854], [4.372, 6.097, 18.051], [6.331, 4.95, 23.862], [9.565, 9.568, 20.435], [3.741, 3.201, 24.958], [2.443, 4.956, 25.336], [1.34, 6.78, 14.911], [7.744, 6.695, 23.378], [8.903, 1.483, 17.659], [7.922, 10.278, 21.226], [5.214, 3.201, 23.567], [5.213, 10.204, 23.576], [10.466, 6.705, 23.57], [2.442, 1.451, 25.326], [10.139, 4.956, 25.387], [10.789, 8.318, 19.313], [4.247, 7.154, 20.488], [8.994, 6.702, 24.963], [6.329, 1.453, 23.865], [10.137, 1.447, 25.382], [8.993, 3.202, 24.968], [4.371, 9.922, 20.46], [2.489, 3.205, 23.374], [10.357, 4.952, 20.105], [0.798, 5.76, 16.679], [7.744, 3.202, 23.382], [7.021, 10.448, 19.351], [10.465, 3.205, 23.578], [8.789, 3.516, 19.492], [7.606, 3.186, 17.889], [10.459, 10.201, 23.565], [7.698, 8.451, 25.332], [7.757, 6.637, 21.267], [2.489, 10.198, 23.373], [2.493, 6.701, 23.374], [7.665, 3.199, 21.2], [5.159, 5.515, 19.695], [4.883, 1.456, 25.386], [2.556, 10.279, 21.179], [3.741, 6.7, 24.961], [9.286, 6.878, 19.877], [2.369, 3.198, 21.221], [2.585, 6.556, 21.301], [10.793, 4.118, 15.245], [1.221, 4.958, 21.793], [8.098, 8.269, 14.115], [1.08, 4.955, 23.859], [1.664, 9.829, 19.418], [2.446, 8.453, 25.33], [3.507, 1.78, 20.428], [1.647, 8.439, 21.67], [8.992, 10.201, 24.962], [7.695, 1.456, 25.341], [7.761, 10.167, 17.412], [7.0, 8.465, 21.752], [4.886, 4.947, 25.381], [1.078, 8.455, 23.855], [6.327, 8.452, 23.862], [1.305, 6.548, 19.78], [1.351, 1.382, 21.732], [6.426, 5.057, 21.632], [8.845, 1.59, 21.308], [6.384, 1.593, 17.238], [1.104, 3.419, 19.728], [0.858, 1.557, 16.018], [4.116, 9.229, 13.655], [6.095, 8.498, 14.644], [3.881, 8.484, 18.412], [7.001, 5.084, 17.477], [8.322, 6.582, 17.873], [4.766, 5.008, 16.104], [1.047, 7.668, 17.471], [4.667, 5.259, 12.29], [10.465, 1.343, 19.513], [2.896, 4.749, 13.93], [5.348, 0.227, 15.219], [4.211, 2.419, 15.789], [8.146, 3.362, 15.932], [6.818, 6.7, 19.49], [8.965, 4.895, 21.561], [8.794, 5.01, 14.302], [9.421, 1.87, 15.598], [3.641, 4.707, 20.84], [5.142, 2.744, 12.345], [6.532, 8.673, 16.626], [5.247, 1.093, 19.74], [6.171, 3.174, 19.512], [10.277, 8.697, 15.518], [2.375, 4.513, 16.721], [4.291, 1.04, 13.577], [9.269, 6.542, 16.072], [9.088, 8.737, 17.886], [2.004, 3.044, 15.353], [8.592, 10.55, 15.569]]}, "run_times": ["melt and quench of 2 cells with the learned potential PET-MAD, 64 runs (174 atoms): 2,868 to 5,263 s each on 4 vCPUs (AMD EPYC, Intel Xeon).", "r²SCAN relaxation, 127 runs (174 atoms): 126 to 1,047 s each on 16 vCPUs (AMD EPYC, Intel Xeon).", "HSE06 single point, 4 runs (174 atoms): 421 to 773 s each on 16 vCPUs (AMD EPYC)."]}